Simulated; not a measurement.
{"formula": "RhIrPt2", "space_group": "P4mm", "property": "Bader charges", "method": {"name": "r²SCAN, with Bader's analysis of the density", "program": "our DFT code", "known_error": "In our tests on over 100 crystals, our DFT code's and VASP's mean charges of an element differed by 0.01 e in the median, and by about 0.3 e at most, in perchlorates, where our DFT code's match a calculation with all the electrons."}, "notes": ["Sites are numbered by element in the order of the structure's list, and are given only where an element's atoms differ by 0.05 e or more.", "A Bader charge is not an oxidation state: in a salt it's usually smaller, and in an alloy it also counts how the atoms share the space.", "Our own script averages the atoms' charges, and gives any maximum of the density on a bond between two like atoms of a non-metal or metalloid to those atoms.", "Electrons between the atoms, as in an electride, count as an atom's unless the density has a maximum there.", "The values leave out spin–orbit coupling."], "structure": {"cell": {"a": 2.737, "c": 7.813}, "sites": [["Rh", "1a", 0, 0, 0], ["Ir", "1b", 0.5, 0.5, 0.2304], ["Pt", "1a", 0, 0, 0.4812], ["Pt", "1b", 0.5, 0.5, 0.7471]], "relaxed_in": "r²SCAN", "starting_structure": "a calculated one from the Alexandria database"}, "values": {"mean_charges_e": {"Rh": 0.18, "Ir": 0.05, "Pt": -0.12}, "charges_of_unlike_sites_e": {"Pt1": -0.08, "Pt2": -0.15}, "mean_basin_volumes_Å3": {"Rh": 13.1, "Ir": 14.5, "Pt": 15.5}}, "ground_state": {"method": "r²SCAN", "program": "our DFT code", "energy_above_hull_meV_per_atom": 15, "magnetic_order": "none"}, "run_times": {"this_property": ["Our DFT code, r²SCAN single point with Bader charges (4 atoms, 3,468 k-points): 28 s on 4 vCPUs (AMD EPYC)."]}}